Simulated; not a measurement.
{"material": "amorphous Hf₆₅La₁₉Ti₁₆ oxide", "nominal_atomic_percent": {"Hf": 22.38, "La": 6.54, "O": 65.58, "Ti": 5.51}, "how_its_cells_were_made": "The learned potential PET-MAD-S 1.6 cooled 6 melts of about 99 atoms (starting temperature 4300 to 4500 K) at 95 to 98 K/ps, with its pressure corrected to DFT's, to 45% of their starting temperature, and then to 300 K in a few ps. VASP, in r²SCAN+rVV10 without spin, then relaxed each glass's atoms and volume at 0 K. Springs kept the hot anions from pairing. So fast a quench leaves more disorder than a real glass has, and the composition may really crystallise or unmix.", "cells": 5, "density": {"method": "The volume that VASP's r²SCAN+rVV10 gave after the learned potential's quench.", "known_error": "It was 4% from the measured density (root mean square) in 45 oxide glasses and dense films.", "g_per_cm3": 7.99}, "thermal_conductivity": {"method": "Calculated by the harmonic theory of Allen and Feldman, in r²SCAN+rVV10 without spin, by our plane-wave PAW DFT code. That relaxed each cell's atoms again at its volume, to 0.003 eV/Å, and found its force constants by perturbation theory, at 500 eV and Γ. They were interpolated to 4×4×4 wavevectors, with the long-ranged forces of the Born charges. A mode's diffusivity sums its couplings to the others by the heat flux, and we gave that sum's delta function a Gaussian's standard deviation of 1.1 meV, which is four spacings of the lower half of the modes. The modes have Bose–Einstein statistics, and the structure is frozen at every temperature. Anharmonicity, the long free paths of sound waves, any electrons' heat and a film's interfaces are left out.", "known_error": "It usually reads low, and it failed its check on films. For about 55 bulk oxide glasses at room temperature, it gave a median 0.8 of the measured value, and 0.65 to 1.1 for eight in ten. About a quarter of those were measured as diffusivities, which we multiplied by our own heat capacities. For 19 oxide and nitride films the median was 0.8 too, but that range was 0.5 to 1.6, and it predicted the changes between one laboratory's films no better than assuming none. In–Zn and In–Ga–Zn oxides read 0.45 to 0.75, and no oxide of Hf or Zr could be checked. Other temperatures are nearly unchecked, and the cold values can be much lower still, as Si₃N₄'s was at 100 K.", "numerical_tests": "In tests on three to fourteen oxide cells each, other k-points, a higher cutoff or HSE06 moved the value at 300 K by under 2%. Twice the atoms moved Al₂O₃'s by 2%, and SiO₂'s by −1 ± 8%. VASP's force constants, with our own sum, agreed within 3% in two cells.", "at_300_k_w_per_m_k": 0.822, "its_standard_error_over_the_cells": 0.02, "by_cell_at_300_k_w_per_m_k": {"1": 0.757, "2": 0.851, "3": 0.799, "4": 0.86, "5": 0.843}, "thermal_diffusivity_at_300_k_mm2_per_s": 0.334, "by_temperature_w_per_m_k": {"100 K": 0.403, "150 K": 0.558, "200 K": 0.676, "250 K": 0.761, "300 K": 0.822, "400 K": 0.898, "500 K": 0.94, "600 K": 0.965}}, "minimum_thermal_conductivity": {"method": "Cahill and Pohl's formula, for comparison, with the speeds of sound from Voigt's averages of VASP's r²SCAN+rVV10 elastic constants. For those a learned potential proposed how the ions follow a strain.", "known_error": "For about 75 oxides and nitrides, the value at 300 K was a median 1.0 times the measured one, and 0.7 to 1.6 for eight in ten. Such cells' Young's moduli average about a fifth under the measured ones, so the speeds are probably a tenth low.", "longitudinal_and_transverse_speeds_km_per_s": [4.72, 2.49], "at_300_k_w_per_m_k": 0.89, "at_high_temperature_w_per_m_k": 0.98}, "thermodynamics": {"method": "Our harmonic sums over the same r²SCAN+rVV10 modes of our DFT code, at constant volume.", "known_error": "They weren't checked against measurements. They leave out anharmonicity, expansion, the glass transition and the configurational entropy.", "heat_capacity_j_per_g_k": {"100 K": 0.133, "150 K": 0.196, "200 K": 0.245, "250 K": 0.282, "300 K": 0.308, "400 K": 0.342, "500 K": 0.361, "600 K": 0.373}, "vibrational_entropy_at_300_k_j_per_k_and_mole_of_atoms": 20.9, "zero_point_energy_mev_per_atom": 65.9}, "vibrations": {"method": "Our sums over the same harmonic r²SCAN+rVV10 modes and Allen–Feldman diffusivities of our DFT code, with the cells pooled. A participation ratio is 1 where all atoms share a mode's energy equally.", "known_error": "They weren't checked against measurements. In four cells of various glasses, VASP's wavenumbers agreed within about 5 cm⁻¹ (root mean square). So small a cell describes the lowest band poorly, and overstates a localised mode's participation ratio.", "columns": ["per cent of the modes", "their mean diffusivity in mm²/s", "per cent of the conductivity at 300 K", "their mean participation ratio at Γ", "per cent of the infrared intensity at Γ, by the Born charges of every cell"], "by_wavenumber_per_cm": {"0 to 50": [2.1, 0.749, 6.2, 0.18, 0.2], "50 to 100": [8.8, 0.449, 15.2, 0.22, 1.2], "100 to 150": [10.5, 0.371, 14.8, 0.27, 2.1], "150 to 200": [9.0, 0.318, 10.6, 0.34, 4.4], "200 to 250": [7.7, 0.249, 6.8, 0.37, 6.6], "250 to 300": [7.3, 0.28, 6.9, 0.36, 11.6], "300 to 350": [7.5, 0.308, 7.4, 0.37, 13.1], "350 to 400": [6.9, 0.319, 6.6, 0.36, 13.0], "400 to 450": [7.2, 0.322, 6.5, 0.35, 11.7], "450 to 500": [6.9, 0.303, 5.4, 0.31, 10.0], "500 to 550": [6.2, 0.292, 4.3, 0.29, 6.7], "550 to 600": [5.5, 0.293, 3.5, 0.28, 6.2], "600 to 650": [3.8, 0.307, 2.3, 0.26, 3.9], "650 to 700": [2.9, 0.282, 1.4, 0.27, 2.8], "700 to 750": [3.4, 0.244, 1.3, 0.22, 2.5], "750 to 800": [2.5, 0.185, 0.6, 0.15, 1.8], "800 to 850": [1.3, 0.116, 0.2, 0.07, 0.9], "850 to 900": [0.5, 0.084, 0.0, 0.05, 0.8], "900 to 950": [0.1, 0.059, 0.0, 0.02, 0.3]}}, "dielectric_response": {"method": "Perturbation theory in r²SCAN+rVV10 by our DFT code, on a shifted 2×2×2 mesh, with the ions' part from the harmonic modes at Γ. One soft mode can dominate that part in a cell, so these are medians over every cell.", "known_error": "These weren't themselves checked against measurements. In 356 oxide cells both constants were a median 2% above those of a method in VASP, whose static constant erred by about 25% against measured oxides. That one was 1.6 to 1.8 times too high for five of nine films with much La or Zr, and only 0.4 to 0.6 of the four highest measured constants, those of Nb₂O₅, SrTa₂O₆, LaLuO₃ and a bismuth borate.", "electronic_dielectric_constant": 4.45, "static_dielectric_constant": 23.0, "mean_born_charges_e": {"Hf": 4.98, "La": 4.34, "O": -2.5, "Ti": 4.46}}, "notes_on_the_results": {"remarks": ["One melt gave no relaxation. The relaxation stalled."]}, "run_times": ["r²SCAN+rVV10 relaxation, perturbation theory with a field and Allen–Feldman sums in our DFT code, 5 runs (96 to 102 atoms): 723 to 824 s each on 16 vCPUs (AMD EPYC)."]}